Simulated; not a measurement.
{"formula": "CuF2", "space_group": "C2/m", "property": "effective masses", "method": {"name": "r²SCAN without spin–orbit coupling or phonons, as the bare bands' conductivity masses, averaged over each edge's carriers at 300 K", "program": "The DFT code and BoltzTraP2 26.3.1"}, "notes": ["A carrier's mass is the harmonic mean over directions.", "The distance to the next band is the least at one k-point, among the states within 0.1 eV of the edge.", "The moments are held in their order, which a real crystal may have lost at 300 K. Another order, even of nearly the same energy, can halve or double a heavy mass.", "The remaining notes are on the crystal's structure and ground state.", "r²SCAN can choose the wrong magnetic order, or give one to a crystal that really has none."], "caution": "Some of these results are doubtful; see the notes after them.", "values": {"electron_mass_mₑ": 5.0, "electron_masses_by_direction_mₑ": {"along b": 3.4, "at 2° from a": 3.5, "at 2° from the normal to the ab plane": 40}, "electron_density_of_states_mass_mₑ": 8.9, "effective_density_of_conduction_states_at_300_K_per_cm3": 6.7e+20, "distance_to_the_next_conduction_band_of_its_spin_eV": 0.0, "hole_mass_mₑ": 5.2, "hole_masses_by_direction_mₑ": {"along b": 3.0, "at 3° from c": 4.6, "at 3° from the normal to the bc plane": 36}, "hole_density_of_states_mass_mₑ": 5.8, "effective_density_of_valence_states_at_300_K_per_cm3": 3.5e+20, "distance_to_the_next_valence_band_of_its_spin_eV": 0.24}, "structure": {"cell": {"a": 4.874, "b": 9.337, "c": 4.423, "beta": 90.06}, "sites": [["Cu", "2a", 0, 0, 0], ["Cu", "4h", 0, 0.3374, 0.5], ["F", "4i", 0.3134, 0, 0.7514], ["F", "8j", 0.184, 0.1657, 0.2601]], "relaxed_in": "r²SCAN", "starting_structure": "a calculated one from the Alexandria database"}, "ground_state": {"method": "r²SCAN", "program": "dft", "energy_above_hull_meV_per_atom": 57, "magnetic_order": "antiferromagnetic"}, "notes_on_the_results": {"notes": ["The gap of these bands, 0.75 eV, is well under HSE06's, 3.99, but HSE06 can overstate the gaps of such compounds, so either may be the nearer.", "The magnetic cell is twice as large as the crystal's primitive cell. That folds the bands, so the next band can be the same one, brought from another wavevector.", "The remaining notes are on the crystal's structure and ground state.", "The crystal's relaxation began in space group P-31m with 9 atoms in the primitive cell, and didn't keep that symmetry.", "The crystal lies 57 meV per atom above another structure of this formula, a measured one (COD 1533167) in space group P2_1/c.", "Against the structure on which the magnetic orders were first compared, the lowest one's relaxation strains the crystal by up to 6.1% and shifts atoms by up to 0.10 Å.", "Without a U, the gap in r²SCAN of a compound with moments on an open d shell can be several times too narrow."], "on_the_method": {"known_error": "We have no test on magnets or on bands as narrow as its electrons' and holes', whose masses depend strongly on the functional, and whose real carriers often hop as small polarons."}}, "run_times": {"this_property": ["r²SCAN single point with band energies, 6 runs (18 atoms, 180 k-points, spin-polarised): from 8 s (bands at 1 k-point) to 39 s (bands at 295 k-points) on 16 vCPUs (Intel Xeon), summing to 2.6 min.", "BoltzTraP2, band interpolation and Boltzmann transport (18 atoms, 12 bands, 390 irreducible k-points): 12 s on 4 vCPUs (AMD EPYC).", "Together these used 42 vCPU-minutes."]}}